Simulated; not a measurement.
{"material": "amorphous Ti₀.₆Be₀.₄O₁.₃₇N₀.₁₅ on GaN", "family": "amorphous insulators on GaN and silicon carbide", "design": {"channel": "GaN", "host": "Ti", "guest": "Be", "share": 0.4, "nitrogen": 0.1}, "what": "one periodic stack of amorphous Ti₀.₆Be₀.₄O₁.₃₇N₀.₁₅ and GaN(0001), with two interfaces", "formula": "Be20Ga120Ti30H18N128O77", "method": "Quenched from the melt with the learned potential PET-MAD, and partly relaxed in r²SCAN with the channel's inner planes held. The barriers use this stack's line-up, HSE06 edges for the channel, and dielectric-dependent PBE0 edges for the vibrating glass. The channel is two mirrored halves, whose backs are capped with hydrogen and face each other across a gap.", "check_against_measurements": {"summary": "Barriers for holes were compared with 18 photoemission values from three groups, mostly of simple oxides on GaN. A change of insulator within one group's values was 0.63 eV off, against 1.03 eV for predicting no change, but among the metal oxides alone it was hardly better than predicting no change. Barriers for electrons failed the same check (1.6 eV off, no better than no change), and oxynitrides, the interface's own dipole and the other properties are unchecked.", "properties": {"barrier for holes": {"bar": "missed, with an error in a change of 0.63 eV, where 0.5 was allowed and predicting no change gives 1.03", "least_change_taken_as_resolved": "0.65 eV"}}, "failed": {"barrier for electrons": "an error in a change of 1.63 eV, against a bar of 0.50 and 1.60 for predicting no change"}}, "known_limit": "Against 12 measured cases on GaN and SiC, ten of this method's conduction edges were within about 0.8 eV, as often high as low. MgO's was about 3 eV too low, and that of an oxide of Al and Ti 1.5 eV too high. So a change in the barrier for electrons between insulators was no better than predicting none.", "caveats": ["By our own rule, a cell is partly crystallised if its cations' strongest Bragg peak is over half a perfect crystal's. Glassy ones have 0.15 to 0.4 of it, and some lie between.", "The hybrid's gaps of these glasses can miss those of real films by about 2 eV either way. Silica's is 9.9 eV against a measured 8.9 (Afanas'ev and Stesmans, 2000), and MgO's barriers on GaN are 2.3 eV for holes and 0.1 for electrons, against a measured 1.2 and 2.8 (Supardan and colleagues, 2019)."], "against_photoemission": "This very pair wasn't compared. In the check's TiO₂ on GaN, the insulator's conduction edge over the channel's valence edge is 0.53 eV above one group's measured value, and the barrier for holes is 0.34 eV above one group's measured value. Nitrogen moves the valence edge, and this design may miss by another amount.", "quench_ps": 13.8, "partly_crystallised": false, "strongest_bragg_peak_of_the_cations": 0.191, "barriers_ev": {"electrons": 0.575, "holes": 0.616}, "r2scan_gap_at_one_k_point_ev": 2.292, "largest_force_left_ev_angstrom": 0.088, "structure_from_learned_potential": {"lattice_angstrom": [[9.567, 5.524, 0.0], [-9.567, 5.524, 0.0], [0.0, 0.0, 45.412]], "sites_fractional": [["Ga", 0.0005, 0.5036, 0.617], ["Ga", 0.1641, 0.8339, 0.6192], ["Ga", 0.9964, 0.0008, 0.6165], ["Ga", 0.1733, 0.3394, 0.617], ["Ga", 0.3359, 0.6688, 0.6197], ["Ga", 0.3315, 0.1665, 0.6191], ["Ga", 0.5019, 0.4988, 0.616], ["Ga", 0.6679, 0.8275, 0.6177], ["Ga", 0.5073, 1.0, 0.6187], ["Ga", 0.6588, 0.3307, 0.6176], ["Ga", 0.8319, 0.6654, 0.6176], ["Ga", 0.8367, 0.1794, 0.6207], ["N", 0.1694, 0.6705, 0.6046], ["N", 0.3357, 0.9985, 0.6059], ["N", 0.1655, 0.168, 0.6037], ["N", 0.3388, 0.5064, 0.6031], ["N", 0.5017, 0.8322, 0.6041], ["N", 0.4942, 0.3286, 0.6023], ["N", 0.6695, 0.6652, 0.6021], ["N", 0.8299, 0.0055, 0.6056], ["N", 0.6689, 0.1687, 0.6036], ["N", 0.8294, 0.4969, 0.604], ["N", 0.9985, 0.8333, 0.6035], ["N", 0.0038, 0.3374, 0.6044], ["Ga", 0.1679, 0.6677, 0.5611], ["Ga", 0.334, 0.9999, 0.5617], ["Ga", 0.1672, 0.1672, 0.5608], ["Ga", 0.3345, 0.5015, 0.5605], ["Ga", 0.5, 0.8328, 0.5611], ["Ga", 0.4991, 0.3323, 0.5602], ["Ga", 0.6673, 0.6666, 0.56], ["Ga", 0.8324, 0.0013, 0.5615], ["Ga", 0.6672, 0.1667, 0.561], ["Ga", 0.8321, 0.4993, 0.5608], ["Ga", 0.9998, 0.8329, 0.5606], ["Ga", 0.9999, 0.3331, 0.561], ["N", 0.0, 0.5, 0.5466], ["N", 0.1667, 0.8333, 0.5466], ["N", 0.0, 0.0, 0.5466], ["N", 0.1667, 0.3333, 0.5466], ["N", 0.3333, 0.6667, 0.5466], ["N", 0.3333, 0.1667, 0.5466], ["N", 0.5, 0.5, 0.5466], ["N", 0.6667, 0.8333, 0.5466], ["N", 0.5, 0.0, 0.5466], ["N", 0.6667, 0.3333, 0.5466], ["N", 0.8333, 0.6667, 0.5466], ["N", 0.8333, 0.1667, 0.5466], ["Ga", 0.0, 0.5, 0.5035], ["Ga", 0.1667, 0.8333, 0.5035], ["Ga", 0.0, 0.0, 0.5035], ["Ga", 0.1667, 0.3333, 0.5035], ["Ga", 0.3333, 0.6667, 0.5035], ["Ga", 0.3333, 0.1667, 0.5035], ["Ga", 0.5, 0.5, 0.5035], ["Ga", 0.6667, 0.8333, 0.5035], ["Ga", 0.5, 0.0, 0.5035], ["Ga", 0.6667, 0.3333, 0.5035], ["Ga", 0.8333, 0.6667, 0.5035], ["Ga", 0.8333, 0.1667, 0.5035], ["N", 0.1667, 0.6667, 0.4894], ["N", 0.3333, 1.0, 0.4894], ["N", 0.1667, 0.1667, 0.4894], ["N", 0.3333, 0.5, 0.4894], ["N", 0.5, 0.8333, 0.4894], ["N", 0.5, 0.3333, 0.4894], ["N", 0.6667, 0.6667, 0.4894], ["N", 0.8333, 1.0, 0.4894], ["N", 0.6667, 0.1667, 0.4894], ["N", 0.8333, 0.5, 0.4894], ["N", 0.0, 0.8333, 0.4894], ["N", 1.0, 0.3333, 0.4894], ["Ga", 0.1667, 0.6667, 0.4463], ["Ga", 0.3333, 1.0, 0.4463], ["Ga", 0.1667, 0.1667, 0.4463], ["Ga", 0.3333, 0.5, 0.4463], ["Ga", 0.5, 0.8333, 0.4463], ["Ga", 0.5, 0.3333, 0.4463], ["Ga", 0.6667, 0.6667, 0.4463], ["Ga", 0.8333, 1.0, 0.4463], ["Ga", 0.6667, 0.1667, 0.4463], ["Ga", 0.8333, 0.5, 0.4463], ["Ga", 0.0, 0.8333, 0.4463], ["Ga", 1.0, 0.3333, 0.4463], ["N", 0.0, 0.5, 0.4322], ["N", 0.1667, 0.8333, 0.4322], ["N", 0.0, 0.0, 0.4322], ["N", 0.1667, 0.3333, 0.4322], ["N", 0.3333, 0.6667, 0.4322], ["N", 0.3333, 0.1667, 0.4322], ["N", 0.5, 0.5, 0.4322], ["N", 0.6667, 0.8333, 0.4322], ["N", 0.5, 0.0, 0.4322], ["N", 0.6667, 0.3333, 0.4322], ["N", 0.8333, 0.6667, 0.4322], ["N", 0.8333, 0.1667, 0.4322], ["Ga", 0.0, 0.5, 0.3891], ["Ga", 0.1667, 0.8333, 0.3891], ["Ga", 0.0, 0.0, 0.3891], ["Ga", 0.1667, 0.3333, 0.3891], ["Ga", 0.3333, 0.6667, 0.3891], ["Ga", 0.3333, 0.1667, 0.3891], ["Ga", 0.5, 0.5, 0.3891], ["Ga", 0.6667, 0.8333, 0.3891], ["Ga", 0.5, 0.0, 0.3891], ["Ga", 0.6667, 0.3333, 0.3891], ["Ga", 0.8333, 0.6667, 0.3891], ["Ga", 0.8333, 0.1667, 0.3891], ["N", 0.1667, 0.6667, 0.375], ["N", 0.3333, 1.0, 0.375], ["N", 0.1667, 0.1667, 0.375], ["N", 0.3333, 0.5, 0.375], ["N", 0.5, 0.8333, 0.375], ["N", 0.5, 0.3333, 0.375], ["N", 0.6667, 0.6667, 0.375], ["N", 0.8333, 1.0, 0.375], ["N", 0.6667, 0.1667, 0.375], ["N", 0.8333, 0.5, 0.375], ["N", 0.0, 0.8333, 0.375], ["N", 1.0, 0.3333, 0.375], ["H", 0.3333, 1.0, 0.3525], ["H", 0.1667, 0.1667, 0.3525], ["H", 0.3333, 0.5, 0.3525], ["H", 0.5, 0.8333, 0.3525], ["H", 0.6667, 0.6667, 0.3525], ["H", 0.6667, 0.1667, 0.3525], ["H", 0.8333, 0.5, 0.3525], ["H", 0.0, 0.8333, 0.3525], ["H", 1.0, 0.3333, 0.3525], ["Ga", 0.0008, 0.5013, 0.0], ["Ga", 0.1674, 0.8349, 0.9986], ["Ga", 0.9985, 0.9979, 0.0], ["Ga", 0.1654, 0.3317, 0.0016], ["Ga", 0.3334, 0.6655, 0.0024], ["Ga", 0.3324, 0.1638, 0.0013], ["Ga", 0.4979, 0.4984, 0.9976], ["Ga", 0.6665, 0.8295, 0.0005], ["Ga", 0.4993, 0.9973, 0.0009], ["Ga", 0.6674, 0.3328, 0.9982], ["Ga", 0.8338, 0.663, 0.002], ["Ga", 0.831, 0.1614, 0.9977], ["N", 0.1654, 0.6682, 0.0145], ["N", 0.3329, 0.9977, 0.0142], ["N", 0.1645, 0.1628, 0.0148], ["N", 0.3331, 0.4986, 0.0149], ["N", 0.5008, 0.8316, 0.0151], ["N", 0.5008, 0.3327, 0.0132], ["N", 0.6653, 0.662, 0.0136], ["N", 0.8325, 0.9978, 0.014], ["N", 0.667, 0.1666, 0.0131], ["N", 0.8328, 0.4959, 0.0147], ["N", 0.0009, 0.8321, 0.0145], ["N", 0.9962, 0.331, 0.0128], ["Ga", 0.166, 0.6672, 0.0572], ["Ga", 0.3332, 0.9994, 0.0572], ["Ga", 0.1663, 0.1658, 0.0575], ["Ga", 0.3339, 0.4997, 0.0574], ["Ga", 0.5003, 0.8332, 0.0576], ["Ga", 0.5011, 0.3341, 0.0565], ["Ga", 0.666, 0.6657, 0.057], ["Ga", 0.8335, 1.0, 0.0569], ["Ga", 0.6673, 0.1673, 0.0564], ["Ga", 0.8332, 0.499, 0.0573], ["Ga", 0.0009, 0.8337, 0.0572], ["Ga", 0.9987, 0.3327, 0.0566], ["N", 0.0, 0.5, 0.0713], ["N", 0.1667, 0.8333, 0.0713], ["N", 0.0, 0.0, 0.0713], ["N", 0.1667, 0.3333, 0.0713], ["N", 0.3333, 0.6667, 0.0713], ["N", 0.3333, 0.1667, 0.0713], ["N", 0.5, 0.5, 0.0713], ["N", 0.6667, 0.8333, 0.0713], ["N", 0.5, 0.0, 0.0713], ["N", 0.6667, 0.3333, 0.0713], ["N", 0.8333, 0.6667, 0.0713], ["N", 0.8333, 0.1667, 0.0713], ["Ga", 0.0, 0.5, 0.1144], ["Ga", 0.1667, 0.8333, 0.1144], ["Ga", 0.0, 0.0, 0.1144], ["Ga", 0.1667, 0.3333, 0.1144], ["Ga", 0.3333, 0.6667, 0.1144], ["Ga", 0.3333, 0.1667, 0.1144], ["Ga", 0.5, 0.5, 0.1144], ["Ga", 0.6667, 0.8333, 0.1144], ["Ga", 0.5, 0.0, 0.1144], ["Ga", 0.6667, 0.3333, 0.1144], ["Ga", 0.8333, 0.6667, 0.1144], ["Ga", 0.8333, 0.1667, 0.1144], ["N", 0.1667, 0.6667, 0.1285], ["N", 0.3333, 1.0, 0.1285], ["N", 0.1667, 0.1667, 0.1285], ["N", 0.3333, 0.5, 0.1285], ["N", 0.5, 0.8333, 0.1285], ["N", 0.5, 0.3333, 0.1285], ["N", 0.6667, 0.6667, 0.1285], ["N", 0.8333, 1.0, 0.1285], ["N", 0.6667, 0.1667, 0.1285], ["N", 0.8333, 0.5, 0.1285], ["N", 0.0, 0.8333, 0.1285], ["N", 1.0, 0.3333, 0.1285], ["Ga", 0.1667, 0.6667, 0.1716], ["Ga", 0.3333, 1.0, 0.1716], ["Ga", 0.1667, 0.1667, 0.1716], ["Ga", 0.3333, 0.5, 0.1716], ["Ga", 0.5, 0.8333, 0.1716], ["Ga", 0.5, 0.3333, 0.1716], ["Ga", 0.6667, 0.6667, 0.1716], ["Ga", 0.8333, 1.0, 0.1716], ["Ga", 0.6667, 0.1667, 0.1716], ["Ga", 0.8333, 0.5, 0.1716], ["Ga", 0.0, 0.8333, 0.1716], ["Ga", 1.0, 0.3333, 0.1716], ["N", 0.0, 0.5, 0.1857], ["N", 0.1667, 0.8333, 0.1857], ["N", 0.0, 0.0, 0.1857], ["N", 0.1667, 0.3333, 0.1857], ["N", 0.3333, 0.6667, 0.1857], ["N", 0.3333, 0.1667, 0.1857], ["N", 0.5, 0.5, 0.1857], ["N", 0.6667, 0.8333, 0.1857], ["N", 0.5, 0.0, 0.1857], ["N", 0.6667, 0.3333, 0.1857], ["N", 0.8333, 0.6667, 0.1857], ["N", 0.8333, 0.1667, 0.1857], ["Ga", 0.0, 0.5, 0.2288], ["Ga", 0.1667, 0.8333, 0.2288], ["Ga", 0.0, 0.0, 0.2288], ["Ga", 0.1667, 0.3333, 0.2288], ["Ga", 0.3333, 0.6667, 0.2288], ["Ga", 0.3333, 0.1667, 0.2288], ["Ga", 0.5, 0.5, 0.2288], ["Ga", 0.6667, 0.8333, 0.2288], ["Ga", 0.5, 0.0, 0.2288], ["Ga", 0.6667, 0.3333, 0.2288], ["Ga", 0.8333, 0.6667, 0.2288], ["Ga", 0.8333, 0.1667, 0.2288], ["N", 0.1667, 0.6667, 0.2429], ["N", 0.3333, 1.0, 0.2429], ["N", 0.1667, 0.1667, 0.2429], ["N", 0.3333, 0.5, 0.2429], ["N", 0.5, 0.8333, 0.2429], ["N", 0.5, 0.3333, 0.2429], ["N", 0.6667, 0.6667, 0.2429], ["N", 0.8333, 1.0, 0.2429], ["N", 0.6667, 0.1667, 0.2429], ["N", 0.8333, 0.5, 0.2429], ["N", 0.0, 0.8333, 0.2429], ["N", 1.0, 0.3333, 0.2429], ["H", 0.3333, 1.0, 0.2653], ["H", 0.1667, 0.1667, 0.2653], ["H", 0.3333, 0.5, 0.2653], ["H", 0.5, 0.8333, 0.2653], ["H", 0.6667, 0.6667, 0.2653], ["H", 0.6667, 0.1667, 0.2653], ["H", 0.8333, 0.5, 0.2653], ["H", 0.0, 0.8333, 0.2653], ["H", 1.0, 0.3333, 0.2653], ["O", 0.3108, 0.665, 0.9621], ["O", 0.3891, 0.9816, 0.7483], ["O", 0.6998, 0.6559, 0.9155], ["O", 0.9887, 0.9653, 0.9596], ["Ti", 0.7271, 0.9757, 0.7332], ["Be", 0.2644, 0.0193, 0.9412], ["Be", 0.3515, 0.4388, 0.8805], ["Ti", 0.4834, 0.3183, 0.6813], ["O", 0.8086, 0.582, 0.756], ["N", 0.5345, 0.2452, 0.7139], ["O", 0.2105, 0.3948, 0.6556], ["Ti", 0.3175, 0.5742, 0.8238], ["Ti", 0.1603, 0.0152, 0.6778], ["N", 0.6332, 0.5177, 0.7065], ["O", 0.9643, 0.7929, 0.9024], ["O", 0.8574, 0.4584, 0.7019], ["Ti", 0.1747, 0.8461, 0.7369], ["Be", 0.895, 0.4136, 0.8929], ["O", 0.8139, 0.4844, 0.9123], ["O", 0.5599, 0.979, 0.8626], ["O", 0.5006, 0.9855, 0.9603], ["O", 0.1511, 0.2234, 0.7495], ["O", 0.4072, 0.6835, 0.7913], ["O", 0.452, 0.3801, 0.867], ["O", 0.1704, 0.3122, 0.9618], ["Ti", 0.5981, 0.7121, 0.794], ["O", 0.6105, 0.2752, 0.657], ["O", 0.23, 0.6637, 0.9044], ["O", 0.3646, 0.7208, 0.856], ["O", 0.1223, 0.8338, 0.6603], ["Be", 0.8757, 0.4065, 0.8437], ["O", 0.4793, 0.9402, 0.8066], ["O", 0.9428, 0.6579, 0.8138], ["O", 0.1609, 0.6177, 0.8202], ["N", 0.0484, 0.8404, 0.7657], ["O", 0.0204, 0.4279, 0.7649], ["Ti", 0.2706, 0.3276, 0.7802], ["N", 0.3125, 0.1595, 0.6612], ["O", 0.1177, 0.691, 0.7116], ["Ti", 0.3159, 0.3206, 0.9443], ["O", 0.995, 0.9986, 0.657], ["O", 0.9558, 0.7909, 0.7098], ["Be", 0.9399, 0.3977, 0.6798], ["O", 0.8094, 0.1234, 0.9579], ["N", 0.2138, 0.7348, 0.7655], ["O", 0.5359, 0.483, 0.6551], ["O", 0.5396, 0.89, 0.716], ["Ti", 0.6195, 0.1513, 0.8799], ["O", 0.4279, 0.5787, 0.8979], ["N", 0.9687, 0.3222, 0.9077], ["O", 0.4447, 0.1102, 0.8578], ["O", 0.0077, 0.533, 0.9583], ["Ti", 0.3991, 0.9248, 0.8435], ["O", 0.7612, 0.6099, 0.862], ["O", 0.9799, 0.5183, 0.8664], ["O", 0.6739, 0.8538, 0.8169], ["Be", 0.6527, 0.9732, 0.8023], ["O", 0.336, 0.3735, 0.7041], ["O", 0.6504, 0.7669, 0.6567], ["O", 0.2942, 0.5631, 0.7331], ["O", 0.7197, 0.6388, 0.8082], ["O", 0.6608, 0.7083, 0.7515], ["Ti", 0.7868, 0.5026, 0.7941], ["O", 0.3244, 0.1596, 0.9599], ["Ti", 0.4215, 0.8575, 0.7691], ["O", 0.5448, 0.245, 0.9056], ["Ti", 0.7039, 0.413, 0.7258], ["Be", 0.1973, 0.2531, 0.716], ["Be", 0.9268, 0.0273, 0.6836], ["O", 0.0012, 0.5357, 0.6573], ["Be", 0.6649, 0.3564, 0.9252], ["O", 0.7159, 0.3376, 0.7667], ["O", 0.5714, 0.0057, 0.6582], ["O", 0.9507, 0.8668, 0.8447], ["Be", 0.669, 0.173, 0.6645], ["Ti", 0.972, 0.6588, 0.6806], ["O", 0.8874, 0.9594, 0.7478], ["Ti", 0.3631, 0.1854, 0.8822], ["Ti", 0.5991, 0.4972, 0.8417], ["O", 0.2641, 0.302, 0.9046], ["O", 0.3553, 0.6899, 0.6611], ["O", 0.4786, 0.5615, 0.8264], ["Ti", 0.1811, 0.6746, 0.9424], ["O", 0.2146, 0.1021, 0.8544], ["O", 0.7654, 0.1302, 0.8002], ["O", 0.8202, 0.651, 0.6594], ["Ti", 0.1318, 0.5497, 0.7351], ["Be", 0.0671, 0.4714, 0.7996], ["O", 0.6993, 0.1093, 0.9115], ["N", 0.1716, 0.8478, 0.9546], ["Ti", 0.0847, 0.2804, 0.8879], ["Be", 0.0269, 0.0832, 0.7381], ["Ti", 0.9851, 0.8203, 0.9425], ["O", 0.0876, 0.4379, 0.6995], ["O", 0.8622, 0.6564, 0.9613], ["Be", 0.853, 0.7134, 0.8336], ["O", 0.2494, 0.0191, 0.7137], ["Be", 0.8522, 0.511, 0.9479], ["Be", 0.41, 0.0959, 0.7251], ["O", 0.214, 0.4282, 0.8625], ["O", 0.9015, 0.4079, 0.8104], ["Ti", 0.8748, 0.7742, 0.7451], ["O", 0.7746, 0.2952, 0.8659], ["O", 0.8005, 0.1586, 0.7398], ["N", 0.4719, 0.4886, 0.9561], ["O", 0.6112, 0.9006, 0.7685], ["Ti", 0.6202, 0.9582, 0.9398], ["O", 0.5217, 0.8161, 0.9136], ["O", 0.066, 0.1095, 0.704], ["O", 0.647, 0.3901, 0.8208], ["Ti", 0.1645, 0.6561, 0.8644], ["Be", 0.2498, 0.0829, 0.8215], ["Ti", 0.1203, 0.7764, 0.7973], ["O", 0.2057, 0.8304, 0.8625], ["Be", 0.4016, 0.7045, 0.892], ["Ti", 0.5143, 0.5568, 0.7291], ["O", 0.7084, 0.3701, 0.9584], ["Be", 0.806, 0.6326, 0.8962], ["O", 1.0, 0.0863, 0.8853], ["O", 0.2847, 0.2048, 0.8012], ["Ti", 0.829, 0.2636, 0.7742], ["Ti", 0.5471, 0.83, 0.6794], ["Ti", 0.0512, 0.9582, 0.8745], ["O", 0.834, 0.2442, 0.6607], ["Ti", 0.2814, 0.509, 0.6858], ["Be", 0.6598, 0.6159, 0.6708], ["O", 0.7768, 0.9677, 0.6944], ["O", 0.4854, 0.6458, 0.698], ["O", 0.2481, 0.0449, 0.9082], ["O", 0.2482, 0.9441, 0.8132], ["O", 0.4387, 0.4473, 0.7642], ["O", 0.1865, 0.4139, 0.8027], ["Be", 0.8481, 0.1995, 0.9275], ["O", 0.6477, 0.8183, 0.9599], ["Ti", 0.556, 0.6554, 0.9299]]}, "structure_after_r2scan": {"lattice_angstrom": [[9.567, 5.524, 0.0], [-9.567, 5.524, 0.0], [0.0, 0.0, 45.412]], "sites_fractional": [["Ga", 0.0004, 0.5042, 0.6172], ["Ga", 0.164, 0.8343, 0.6191], ["Ga", 0.9974, 0.0019, 0.6165], ["Ga", 0.1732, 0.3398, 0.6168], ["Ga", 0.3352, 0.6689, 0.6188], ["Ga", 0.3321, 0.1676, 0.6188], ["Ga", 0.5025, 0.4996, 0.6161], ["Ga", 0.6686, 0.8282, 0.6175], ["Ga", 0.5075, 0.0007, 0.6179], ["Ga", 0.6595, 0.3316, 0.6174], ["Ga", 0.8325, 0.666, 0.6176], ["Ga", 0.837, 0.1809, 0.6207], ["N", 0.169, 0.671, 0.6044], ["N", 0.3353, 0.999, 0.6057], ["N", 0.1662, 0.1689, 0.6035], ["N", 0.3392, 0.5065, 0.603], ["N", 0.5024, 0.8324, 0.6038], ["N", 0.4952, 0.3298, 0.6024], ["N", 0.67, 0.6656, 0.6021], ["N", 0.8307, 0.0065, 0.6057], ["N", 0.6695, 0.1701, 0.6033], ["N", 0.83, 0.4979, 0.604], ["N", 0.9987, 0.8341, 0.6036], ["N", 0.0042, 0.3387, 0.6043], ["Ga", 0.1676, 0.6678, 0.5611], ["Ga", 0.3338, 0.9999, 0.5616], ["Ga", 0.1673, 0.1674, 0.5607], ["Ga", 0.3346, 0.5015, 0.5605], ["Ga", 0.5001, 0.833, 0.561], ["Ga", 0.4992, 0.3325, 0.5602], ["Ga", 0.6673, 0.6665, 0.56], ["Ga", 0.8324, 0.0015, 0.5616], ["Ga", 0.6675, 0.1672, 0.5608], ["Ga", 0.8323, 0.4995, 0.5609], ["Ga", 0.9997, 0.833, 0.5607], ["Ga", 1.0, 0.3334, 0.561], ["N", 0.0, 0.5, 0.5466], ["N", 0.1667, 0.8333, 0.5466], ["N", 0.0, 0.0, 0.5466], ["N", 0.1667, 0.3333, 0.5466], ["N", 0.3333, 0.6667, 0.5466], ["N", 0.3333, 0.1667, 0.5466], ["N", 0.5, 0.5, 0.5466], ["N", 0.6667, 0.8333, 0.5466], ["N", 0.5, 0.0, 0.5466], ["N", 0.6667, 0.3333, 0.5466], ["N", 0.8333, 0.6667, 0.5466], ["N", 0.8333, 0.1667, 0.5466], ["Ga", 0.0, 0.5, 0.5035], ["Ga", 0.1667, 0.8333, 0.5035], ["Ga", 0.0, 0.0, 0.5035], ["Ga", 0.1667, 0.3333, 0.5035], ["Ga", 0.3333, 0.6667, 0.5035], ["Ga", 0.3333, 0.1667, 0.5035], ["Ga", 0.5, 0.5, 0.5035], ["Ga", 0.6667, 0.8333, 0.5035], ["Ga", 0.5, 0.0, 0.5035], ["Ga", 0.6667, 0.3333, 0.5035], ["Ga", 0.8333, 0.6667, 0.5035], ["Ga", 0.8333, 0.1667, 0.5035], ["N", 0.1667, 0.6667, 0.4894], ["N", 0.3333, 1.0, 0.4894], ["N", 0.1667, 0.1667, 0.4894], ["N", 0.3333, 0.5, 0.4894], ["N", 0.5, 0.8333, 0.4894], ["N", 0.5, 0.3333, 0.4894], ["N", 0.6667, 0.6667, 0.4894], ["N", 0.8333, 1.0, 0.4894], ["N", 0.6667, 0.1667, 0.4894], ["N", 0.8333, 0.5, 0.4894], ["N", 0.0, 0.8333, 0.4894], ["N", 1.0, 0.3333, 0.4894], ["Ga", 0.1667, 0.6667, 0.4463], ["Ga", 0.3333, 1.0, 0.4463], ["Ga", 0.1667, 0.1667, 0.4463], ["Ga", 0.3333, 0.5, 0.4463], ["Ga", 0.5, 0.8333, 0.4463], ["Ga", 0.5, 0.3333, 0.4463], ["Ga", 0.6667, 0.6667, 0.4463], ["Ga", 0.8333, 1.0, 0.4463], ["Ga", 0.6667, 0.1667, 0.4463], ["Ga", 0.8333, 0.5, 0.4463], ["Ga", 0.0, 0.8333, 0.4463], ["Ga", 1.0, 0.3333, 0.4463], ["N", 0.0, 0.5, 0.4322], ["N", 0.1667, 0.8333, 0.4322], ["N", 0.0, 0.0, 0.4322], ["N", 0.1667, 0.3333, 0.4322], ["N", 0.3333, 0.6667, 0.4322], ["N", 0.3333, 0.1667, 0.4322], ["N", 0.5, 0.5, 0.4322], ["N", 0.6667, 0.8333, 0.4322], ["N", 0.5, 0.0, 0.4322], ["N", 0.6667, 0.3333, 0.4322], ["N", 0.8333, 0.6667, 0.4322], ["N", 0.8333, 0.1667, 0.4322], ["Ga", 0.0, 0.5, 0.3891], ["Ga", 0.1667, 0.8333, 0.3891], ["Ga", 0.0, 0.0, 0.3891], ["Ga", 0.1667, 0.3333, 0.3891], ["Ga", 0.3333, 0.6667, 0.3891], ["Ga", 0.3333, 0.1667, 0.3891], ["Ga", 0.5, 0.5, 0.3891], ["Ga", 0.6667, 0.8333, 0.3891], ["Ga", 0.5, 0.0, 0.3891], ["Ga", 0.6667, 0.3333, 0.3891], ["Ga", 0.8333, 0.6667, 0.3891], ["Ga", 0.8333, 0.1667, 0.3891], ["N", 0.1667, 0.6667, 0.375], ["N", 0.3333, 1.0, 0.375], ["N", 0.1667, 0.1667, 0.375], ["N", 0.3333, 0.5, 0.375], ["N", 0.5, 0.8333, 0.375], ["N", 0.5, 0.3333, 0.375], ["N", 0.6667, 0.6667, 0.375], ["N", 0.8333, 1.0, 0.375], ["N", 0.6667, 0.1667, 0.375], ["N", 0.8333, 0.5, 0.375], ["N", 0.0, 0.8333, 0.375], ["N", 1.0, 0.3333, 0.375], ["H", 0.3333, 1.0, 0.3525], ["H", 0.1667, 0.1667, 0.3525], ["H", 0.3333, 0.5, 0.3525], ["H", 0.5, 0.8333, 0.3525], ["H", 0.6667, 0.6667, 0.3525], ["H", 0.6667, 0.1667, 0.3525], ["H", 0.8333, 0.5, 0.3525], ["H", 0.0, 0.8333, 0.3525], ["H", 1.0, 0.3333, 0.3525], ["Ga", 0.0006, 0.5014, 0.0002], ["Ga", 0.1675, 0.8356, 0.9984], ["Ga", 0.9984, 0.9984, 0.9998], ["Ga", 0.1655, 0.3323, 0.0018], ["Ga", 0.3334, 0.6659, 0.0023], ["Ga", 0.3322, 0.164, 0.0012], ["Ga", 0.4975, 0.4985, 0.9976], ["Ga", 0.6664, 0.83, 0.0004], ["Ga", 0.4996, 0.9981, 0.0009], ["Ga", 0.6677, 0.3335, 0.9984], ["Ga", 0.8343, 0.6636, 0.002], ["Ga", 0.8312, 0.1616, 0.9978], ["N", 0.1656, 0.6687, 0.0144], ["N", 0.3331, 0.9983, 0.0141], ["N", 0.1645, 0.1633, 0.0148], ["N", 0.3333, 0.4993, 0.0149], ["N", 0.501, 0.8323, 0.015], ["N", 0.5006, 0.3329, 0.0131], ["N", 0.6655, 0.6626, 0.0135], ["N", 0.8325, 0.9978, 0.014], ["N", 0.6673, 0.1671, 0.0132], ["N", 0.8332, 0.4968, 0.0148], ["N", 0.0011, 0.8329, 0.0144], ["N", 0.9963, 0.3315, 0.0129], ["Ga", 0.1661, 0.6674, 0.0572], ["Ga", 0.333, 0.9993, 0.0572], ["Ga", 0.1661, 0.1656, 0.0574], ["Ga", 0.334, 0.4999, 0.0574], ["Ga", 0.5004, 0.8335, 0.0575], ["Ga", 0.5008, 0.3339, 0.0564], ["Ga", 0.6659, 0.6658, 0.0569], ["Ga", 0.8335, 0.0, 0.0568], ["Ga", 0.6673, 0.1674, 0.0564], ["Ga", 0.8331, 0.4991, 0.0573], ["Ga", 0.0008, 0.8338, 0.0571], ["Ga", 0.9988, 0.3328, 0.0567], ["N", 0.0, 0.5, 0.0713], ["N", 0.1667, 0.8333, 0.0713], ["N", 0.0, 0.0, 0.0713], ["N", 0.1667, 0.3333, 0.0713], ["N", 0.3333, 0.6667, 0.0713], ["N", 0.3333, 0.1667, 0.0713], ["N", 0.5, 0.5, 0.0713], ["N", 0.6667, 0.8333, 0.0713], ["N", 0.5, 0.0, 0.0713], ["N", 0.6667, 0.3333, 0.0713], ["N", 0.8333, 0.6667, 0.0713], ["N", 0.8333, 0.1667, 0.0713], ["Ga", 0.0, 0.5, 0.1144], ["Ga", 0.1667, 0.8333, 0.1144], ["Ga", 0.0, 0.0, 0.1144], ["Ga", 0.1667, 0.3333, 0.1144], ["Ga", 0.3333, 0.6667, 0.1144], ["Ga", 0.3333, 0.1667, 0.1144], ["Ga", 0.5, 0.5, 0.1144], ["Ga", 0.6667, 0.8333, 0.1144], ["Ga", 0.5, 0.0, 0.1144], ["Ga", 0.6667, 0.3333, 0.1144], ["Ga", 0.8333, 0.6667, 0.1144], ["Ga", 0.8333, 0.1667, 0.1144], ["N", 0.1667, 0.6667, 0.1285], ["N", 0.3333, 1.0, 0.1285], ["N", 0.1667, 0.1667, 0.1285], ["N", 0.3333, 0.5, 0.1285], ["N", 0.5, 0.8333, 0.1285], ["N", 0.5, 0.3333, 0.1285], ["N", 0.6667, 0.6667, 0.1285], ["N", 0.8333, 1.0, 0.1285], ["N", 0.6667, 0.1667, 0.1285], ["N", 0.8333, 0.5, 0.1285], ["N", 0.0, 0.8333, 0.1285], ["N", 1.0, 0.3333, 0.1285], ["Ga", 0.1667, 0.6667, 0.1716], ["Ga", 0.3333, 1.0, 0.1716], ["Ga", 0.1667, 0.1667, 0.1716], ["Ga", 0.3333, 0.5, 0.1716], ["Ga", 0.5, 0.8333, 0.1716], ["Ga", 0.5, 0.3333, 0.1716], ["Ga", 0.6667, 0.6667, 0.1716], ["Ga", 0.8333, 1.0, 0.1716], ["Ga", 0.6667, 0.1667, 0.1716], ["Ga", 0.8333, 0.5, 0.1716], ["Ga", 0.0, 0.8333, 0.1716], ["Ga", 1.0, 0.3333, 0.1716], ["N", 0.0, 0.5, 0.1857], ["N", 0.1667, 0.8333, 0.1857], ["N", 0.0, 0.0, 0.1857], ["N", 0.1667, 0.3333, 0.1857], ["N", 0.3333, 0.6667, 0.1857], ["N", 0.3333, 0.1667, 0.1857], ["N", 0.5, 0.5, 0.1857], ["N", 0.6667, 0.8333, 0.1857], ["N", 0.5, 0.0, 0.1857], ["N", 0.6667, 0.3333, 0.1857], ["N", 0.8333, 0.6667, 0.1857], ["N", 0.8333, 0.1667, 0.1857], ["Ga", 0.0, 0.5, 0.2288], ["Ga", 0.1667, 0.8333, 0.2288], ["Ga", 0.0, 0.0, 0.2288], ["Ga", 0.1667, 0.3333, 0.2288], ["Ga", 0.3333, 0.6667, 0.2288], ["Ga", 0.3333, 0.1667, 0.2288], ["Ga", 0.5, 0.5, 0.2288], ["Ga", 0.6667, 0.8333, 0.2288], ["Ga", 0.5, 0.0, 0.2288], ["Ga", 0.6667, 0.3333, 0.2288], ["Ga", 0.8333, 0.6667, 0.2288], ["Ga", 0.8333, 0.1667, 0.2288], ["N", 0.1667, 0.6667, 0.2429], ["N", 0.3333, 1.0, 0.2429], ["N", 0.1667, 0.1667, 0.2429], ["N", 0.3333, 0.5, 0.2429], ["N", 0.5, 0.8333, 0.2429], ["N", 0.5, 0.3333, 0.2429], ["N", 0.6667, 0.6667, 0.2429], ["N", 0.8333, 1.0, 0.2429], ["N", 0.6667, 0.1667, 0.2429], ["N", 0.8333, 0.5, 0.2429], ["N", 0.0, 0.8333, 0.2429], ["N", 1.0, 0.3333, 0.2429], ["H", 0.3333, 1.0, 0.2653], ["H", 0.1667, 0.1667, 0.2653], ["H", 0.3333, 0.5, 0.2653], ["H", 0.5, 0.8333, 0.2653], ["H", 0.6667, 0.6667, 0.2653], ["H", 0.6667, 0.1667, 0.2653], ["H", 0.8333, 0.5, 0.2653], ["H", 0.0, 0.8333, 0.2653], ["H", 1.0, 0.3333, 0.2653], ["O", 0.3115, 0.6664, 0.962], ["O", 0.3857, 0.984, 0.7492], ["O", 0.6957, 0.6538, 0.9153], ["O", 0.9888, 0.9669, 0.9593], ["Ti", 0.7254, 0.9868, 0.7305], ["Be", 0.2611, 0.0188, 0.941], ["Be", 0.3469, 0.4361, 0.8814], ["Ti", 0.4863, 0.3196, 0.6811], ["O", 0.8027, 0.5835, 0.7566], ["N", 0.5345, 0.2487, 0.7144], ["O", 0.207, 0.3939, 0.6555], ["Ti", 0.3142, 0.5738, 0.8248], ["Ti", 0.1644, 0.0185, 0.6776], ["N", 0.6292, 0.5203, 0.7068], ["O", 0.9609, 0.7906, 0.9023], ["O", 0.8568, 0.4642, 0.702], ["Ti", 0.1744, 0.8498, 0.7376], ["Be", 0.8936, 0.413, 0.8933], ["O", 0.8132, 0.4845, 0.9126], ["O", 0.5558, 0.9771, 0.8659], ["O", 0.4978, 0.9857, 0.9603], ["O", 0.1453, 0.2245, 0.7503], ["O", 0.4076, 0.6896, 0.7929], ["O", 0.4474, 0.3788, 0.8673], ["O", 0.1705, 0.3148, 0.962], ["Ti", 0.5921, 0.7027, 0.794], ["O", 0.6112, 0.2776, 0.6569], ["O", 0.2266, 0.6639, 0.9047], ["O", 0.3617, 0.7189, 0.857], ["O", 0.1232, 0.8371, 0.6601], ["Be", 0.8763, 0.4058, 0.8441], ["O", 0.4929, 0.9529, 0.8096], ["O", 0.9385, 0.6546, 0.8139], ["O", 0.1586, 0.6154, 0.821], ["N", 0.0454, 0.8466, 0.7658], ["O", 0.0227, 0.4334, 0.7653], ["Ti", 0.2671, 0.3269, 0.7808], ["N", 0.3155, 0.1632, 0.6608], ["O", 0.1202, 0.6976, 0.7116], ["Ti", 0.3135, 0.3198, 0.9443], ["O", 0.0015, 0.0047, 0.6568], ["O", 0.9479, 0.7877, 0.7106], ["Be", 0.939, 0.4025, 0.6799], ["O", 0.8088, 0.1219, 0.9583], ["N", 0.2083, 0.7368, 0.7664], ["O", 0.5362, 0.4852, 0.6552], ["O", 0.5445, 0.9022, 0.7122], ["Ti", 0.6166, 0.1545, 0.8811], ["O", 0.4221, 0.5761, 0.8989], ["N", 0.9669, 0.3198, 0.9076], ["O", 0.4463, 0.114, 0.858], ["O", 0.0065, 0.5333, 0.9586], ["Ti", 0.4017, 0.9283, 0.8454], ["O", 0.7599, 0.6068, 0.8622], ["O", 0.9789, 0.5175, 0.8668], ["O", 0.6797, 0.8572, 0.8125], ["Be", 0.6569, 0.9779, 0.7997], ["O", 0.3315, 0.3753, 0.7046], ["O", 0.6494, 0.7669, 0.6564], ["O", 0.2953, 0.5675, 0.7341], ["O", 0.716, 0.6354, 0.8089], ["O", 0.65, 0.7073, 0.7525], ["Ti", 0.782, 0.4987, 0.7943], ["O", 0.3201, 0.1582, 0.9599], ["Ti", 0.4168, 0.8676, 0.7735], ["O", 0.5416, 0.2474, 0.9063], ["Ti", 0.7041, 0.4186, 0.7261], ["Be", 0.1957, 0.2543, 0.7171], ["Be", 0.9345, 0.034, 0.6835], ["O", 0.0009, 0.5396, 0.6573], ["Be", 0.6631, 0.3587, 0.9257], ["O", 0.718, 0.3396, 0.7664], ["O", 0.5708, 0.0079, 0.6568], ["O", 0.9511, 0.8638, 0.8444], ["Be", 0.6689, 0.1739, 0.664], ["Ti", 0.9729, 0.6631, 0.6809], ["O", 0.8793, 0.9604, 0.747], ["Ti", 0.3595, 0.1861, 0.8822], ["Ti", 0.596, 0.4949, 0.842], ["O", 0.2615, 0.3001, 0.9046], ["O", 0.3509, 0.6897, 0.66], ["O", 0.4742, 0.557, 0.8263], ["Ti", 0.1796, 0.6741, 0.9427], ["O", 0.2149, 0.1005, 0.854], ["O", 0.7772, 0.1319, 0.7981], ["O", 0.8212, 0.6543, 0.6592], ["Ti", 0.1351, 0.5571, 0.7358], ["Be", 0.0652, 0.4715, 0.8003], ["O", 0.6974, 0.1118, 0.9125], ["N", 0.1691, 0.8465, 0.9545], ["Ti", 0.081, 0.2772, 0.8877], ["Be", 0.0221, 0.0837, 0.7385], ["Ti", 0.9833, 0.8207, 0.9423], ["O", 0.0874, 0.444, 0.6996], ["O", 0.8622, 0.6574, 0.9613], ["Be", 0.8507, 0.7097, 0.834], ["O", 0.2521, 0.0195, 0.7132], ["Be", 0.8517, 0.511, 0.9481], ["Be", 0.4098, 0.0966, 0.7255], ["O", 0.2126, 0.4264, 0.8629], ["O", 0.8999, 0.4068, 0.8108], ["Ti", 0.8692, 0.7771, 0.7457], ["O", 0.7705, 0.2963, 0.866], ["O", 0.8065, 0.1718, 0.7372], ["N", 0.4704, 0.4868, 0.9561], ["O", 0.5989, 0.9184, 0.7654], ["Ti", 0.6172, 0.9575, 0.9399], ["O", 0.5168, 0.8157, 0.9139], ["O", 0.0695, 0.1108, 0.7046], ["O", 0.6395, 0.3861, 0.8204], ["Ti", 0.1625, 0.6579, 0.8645], ["Be", 0.2512, 0.0816, 0.8212], ["Ti", 0.113, 0.7788, 0.7972], ["O", 0.2054, 0.8335, 0.8628], ["Be", 0.3956, 0.7017, 0.8931], ["Ti", 0.5058, 0.5565, 0.729], ["O", 0.7082, 0.3715, 0.9586], ["Be", 0.8037, 0.6319, 0.8962], ["O", 0.9978, 0.0832, 0.8846], ["O", 0.2843, 0.2036, 0.8011], ["Ti", 0.8342, 0.2671, 0.7728], ["Ti", 0.5386, 0.8268, 0.6774], ["Ti", 0.051, 0.9566, 0.8743], ["O", 0.834, 0.2486, 0.6603], ["Ti", 0.2764, 0.5081, 0.6856], ["Be", 0.6609, 0.62, 0.6701], ["O", 0.7854, 0.979, 0.6932], ["O", 0.4792, 0.6466, 0.6976], ["O", 0.2419, 0.0435, 0.9081], ["O", 0.2516, 0.9436, 0.8126], ["O", 0.4337, 0.448, 0.7645], ["O", 0.1853, 0.4151, 0.8029], ["Be", 0.8466, 0.1983, 0.9281], ["O", 0.6452, 0.8174, 0.9598], ["Ti", 0.5531, 0.6548, 0.9302]]}, "definitions": "The barrier for holes is the channel's valence edge less the insulator's, and that for electrons is the insulator's conduction edge less the channel's. By our own rule, the glass's valence edge passes over one filled level for every 20 anions, which in oxides usually puts it 0.2 to 0.7 eV under the highest, and with nitrogen can put it further. Its conduction edge passes over up to as many empty levels that are spread over fewer than ten atoms.", "run_times": ["r²SCAN and HSE06 on the channel's crystal (4 atoms): 11 s on 16 vCPUs (Intel Xeon).", "melt, quench and vibrations of the glass with PET-MAD, 6 runs (114 atoms): 1,135 to 1,305 s each on 4 vCPUs (Intel Xeon).", "r²SCAN relaxation of the glass in the DFT code, 6 runs (114 atoms): 187 to 464 s each on 16 vCPUs (AMD EPYC).", "levels of the glass in the DFT code, once with HSE06 and twice with dielectric-dependent PBE0, 6 runs (114 atoms): 283 to 493 s each on 16 vCPUs (AMD EPYC, Intel Xeon).", "melt and quench of the insulator on the channel with PET-MAD, 10 runs (303 atoms): 964 to 3,722 s each on 16 vCPUs (AMD EPYC, Intel Xeon).", "r²SCAN relaxation of the stack in the DFT code, 10 runs (393 atoms): 334 to 691 s each on 16 vCPUs (AMD EPYC, Intel Xeon)."]}